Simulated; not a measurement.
{"formula": "CuGaO2", "space_group": "R-3m", "property": "the optical frequencies, with the atoms that move in each", "method": {"name": "lattice dynamics at Γ, starting from the crystal as relaxed in PBE+D3", "program": "our DFT code", "run_in": "PBE+D3", "as_run": ["Our DFT code calculated the vibrations at Γ by perturbation theory in PBE+D3, for the relaxed crystal."], "in_general": "The harmonic frequencies at the zone centre of the primitive cell are calculated in the ground state's own method and magnetic order, for a metal or an insulator. They leave out the longitudinal shift, anharmonicity and the rest of the zone, so they can't show that a crystal is stable. Against 15 or more crystals' measurements, r²SCAN's and HSE06's highest frequency was typically 2 or 3% off, more if soft. Our DFT code gives the force constants, or VASP the forces on displaced atoms, from which our own scripts take them. The scripts impose the crystal's symmetry and the acoustic sum rule, and find the modes."}, "notes": ["Our DFT code calculated the vibrations at Γ by perturbation theory in PBE+D3, for the relaxed crystal."], "values": {"lowest_optical_vibration_at_Γ_in_cm⁻¹": 127, "highest_vibration_at_Γ_without_the_longitudinal_shift_in_cm⁻¹": 696}, "structure": {"cell": {"a": 2.986, "c": 17.256}, "sites": [["Cu", "3a", 0, 0, 0], ["Ga", "3b", 0, 0, 0.5], ["O", "6c", 0, 0, 0.1076]], "relaxed_in": "PBE+D3", "starting_structure": "a calculated one from the Materials Project"}, "notes_on_the_results": {"notes": ["Optical vibrations at Γ in cm⁻¹, each with the element that has the largest share of its kinetic energy: 127 (×2, 60% Cu), 339 (52% Ga), 355 (×2, 100% O), 374 (×2, 76% O), 607 (79% O), 696 (100% O). In a polar crystal these are the transverse frequencies.", "Each element's frequency in cm⁻¹, if one of its atoms moved in every primitive cell, all in step, with the other atoms held, as a root mean square over sites and directions: Cu 210, Ga 228 and O 455. That leaves out the forces between an atom and its own copies, the nearest 3.0 Å away, so an atom that moved alone could be far faster. The root mean square of all the frequencies at Γ, with the three acoustic ones as zero, is 357 cm⁻¹."]}, "run_times": {"this_calculation": ["Our DFT code, PBE+D3 DFPT Γ-point phonons with their ground state (4 atoms, 432 k-points): 31 s on 4 vCPUs (AMD EPYC)."]}}